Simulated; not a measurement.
{"formula": "VMo2Rh3", "space_group": "Cmmm", "property": "plasma frequency and Fermi velocity", "method": {"name": "r²SCAN", "program": "The DFT code and BoltzTraP2 26.3.1", "known_error": "In our tests on 28 metals, its plasma frequencies missed the measured ones by 13% in the median and were mostly too high, most of all in the magnets Fe and FeSn, at 1.7 and 2.6 times the measured."}, "caution": "Some of these results are doubtful; see the notes after them.", "values": {"plasma_frequency_eV": null, "rms_fermi_velocity_1e5_m_per_s": null, "resistivity_times_mean_free_path_1e-16_ohm_m2": null}, "structure": {"cell": {"a": 3.845, "b": 11.534, "c": 7.651}, "sites": [["V", "4i", 0, 0.3355, 0], ["Mo", "2a", 0, 0, 0], ["Mo", "2d", 0, 0, 0.5], ["Mo", "4j", 0, 0.3334, 0.5], ["Rh", "4l", 0, 0.5, 0.2478], ["Rh", "8n", 0, 0.1674, 0.2437]], "relaxed_in": "r²SCAN", "starting_structure": "a calculated one from the Alexandria database"}, "ground_state": {"method": "r²SCAN", "program": "dft", "energy_above_hull_meV_per_atom": 29, "magnetic_order": "none"}, "notes_on_the_results": {"notes": ["The sums over the Fermi surface are at 300 K, without spin–orbit coupling. The plasma frequency is Drude's, unscreened. All electrons are taken to have one mean free path λ, which isn't calculated. Correlations that make electrons heavier are left out. The figures below failed a check, so they are only a guide, and aren't given as values.", "The plasma frequency is 6.65 eV along a, 6.27 along b and 6.05 along c, with a root mean square of 6.33. The root-mean-square velocity is 5.75 × 10⁵ m/s. On their own k-mesh, these sums have 0.65 states per eV and atom at the Fermi level.", "The resistivity times λ is 7.04 × 10⁻¹⁶ Ω m² along a, 7.87 along b and 7.91 along c, with a harmonic mean of 7.58.", "These figures fail our check of the slopes at some points, where the interpolated ones are about 7% too shallow."]}, "run_times": {"this_property": ["r²SCAN single point with band energies, 27 runs (12 atoms, 300 k-points): from 11 s (bands at 88 k-points) to 29 s (bands at 875 k-points) on 16 vCPUs (AMD EPYC), summing to 10 min.", "BoltzTraP2, band interpolation and Boltzmann transport, 4 runs (12 atoms, 11 bands): from 6 s (88 irreducible k-points) to 19 s (1,367 irreducible k-points) on 4 vCPUs (AMD EPYC), summing to 42 s.", "BoltzTraP2, band interpolation and Boltzmann transport, 2 runs (12 atoms, 11 bands): 49 s (3,753 irreducible k-points) and 6.8 min (10,500 irreducible k-points) on 32 vCPUs.", "Together these used 6.8 vCPU-hours."]}}